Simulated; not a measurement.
{"formula": "Ba2YHO3", "space_group": "P4/nmm", "property": "point defect", "of": {"defect": "H vacancy"}, "method": {"name": "HSE06 supercell at one k-point, with the atoms held where r²SCAN left them after a search in PBEsol, and corrected for its size", "program": "VASP 6.6.1, with our DFT code for the band gap and the permittivities, and pydefect 0.10.1 for the correction", "known_error": "Seven anion vacancies' levels were 0.5 eV from measured ones on average."}, "notes": ["The remaining notes are on the crystal's structure and ground state.", "The gap in r²SCAN is typically 20 to 30% too narrow, by our tests."], "caution": "Some of these results are doubtful; see the notes after them.", "structure": {"origin_choice": 2, "cell": {"a": 4.371, "c": 13.874}, "sites": [["Ba", "2c", 0.25, 0.25, 0.1004], ["Ba", "2c", 0.25, 0.25, 0.375], ["Y", "2c", 0.25, 0.25, 0.7638], ["O", "2c", 0.25, 0.25, 0.9204], ["O", "4f", 0.75, 0.25, 0.2599], ["H", "2c", 0.25, 0.25, 0.5781]], "relaxed_in": "r²SCAN", "starting_structure": "a guess, made by putting other elements into another crystal's structure, and relaxing or resizing it with learned potentials"}, "values": {"host_band_gap_eV": 4.59, "stable_charges": [1, 0, -1], "transition_levels": [{"charges": "+1/0", "above_valence_band_eV": 3.24, "below_conduction_band_eV": 1.34}, {"charges": "0/-1", "above_valence_band_eV": 3.91, "below_conduction_band_eV": 0.67}]}, "ground_state": {"method": "r²SCAN", "program": "our DFT code", "energy_above_hull_meV_per_atom": 0, "magnetic_order": "none"}, "notes_on_the_results": {"notes": ["Charges from +1 to −1 were calculated, in a supercell of 70 atoms whose images lie 9.8 Å apart. There, at one mean-value k-point, away from Γ, VASP relaxed six defect structures with PBEsol, and then, with r²SCAN, the best at each charge that the defect held. A relaxation stops, often at its first step in the second functional, once it is predicted to gain under 4 meV more in the first or 8 meV in the second, and that gain is counted. One that runs out of steps may have up to 50 meV left. The size correction (after Kumagai and Oba) uses a static permittivity taken as 13 to over 200 by axis. In our DFT code's perturbation theory with r²SCAN a polar vibration is too near zero in frequency to fix the permittivity, and that vibration is taken as real and very soft.", "VASP then ran HSE06 on three of the defect's structures and on the perfect cell, with the atoms held. Those are the states that were stable in r²SCAN or might become so, and the hybrid hasn't tested any other charge. The valence-band top is the perfect cell's highest level, moved by r²SCAN's step from its k-point to the true top, and the gap of 4.6 eV is HSE06's by our DFT code.", "As the Fermi level rises through the gap, the defect's charge goes from +1 to 0, then −1. (+1/0) lies 3.24 eV above the valence-band top and 1.34 eV below the conduction-band bottom. (0/−1) lies 3.91 eV above the valence-band top and 0.67 eV below the conduction-band bottom.", "Counting from the valence-band top, the study from r²SCAN's energies, in the same gap, has (+1/0) at 3.20 eV; (0/−1) at 3.98 eV.", "At a charge of +1, its nearest Y (at first 2.58 Å away) moves by under 0.05 Å on average, its nearest Ba (at first 2.82 Å away) moves about 0.1 Å outwards, and its 4 nearest O (at first 3.13 Å away) move about 0.2 Å inwards. At a charge of 0, with one unpaired electron and 78% of the atoms' spin on five Ba and one Y, its nearest Y (at first 2.58 Å away) moves by under 0.05 Å on average, its nearest Ba (at first 2.82 Å away) moves by under 0.05 Å on average, and its 4 nearest O (at first 3.13 Å away) move by under 0.05 Å on average. At a charge of −1, its nearest Y (at first 2.58 Å away) moves about 0.05 Å inwards, its nearest Ba (at first 2.82 Å away) moves by under 0.05 Å on average, and its 4 nearest O (at first 3.13 Å away) move about 0.05 Å outwards.", "HSE06 often makes so wide a gap too narrow, by a few tenths of an eV or, in the widest, by over 2 eV, so levels may lie further from one edge or both than is given, and one just inside the true gap may be missed."]}, "run_times": {"this_property": ["Our DFT code, r²SCAN single point (14 atoms, 32 k-points): 7 s on 4 vCPUs (AMD EPYC).", "Our DFT code, HSE06 single point with band energies (14 atoms, 18 k-points, bands at 3 k-points): 34 s on 16 vCPUs (AMD EPYC).", "Our DFT code, r²SCAN single point with band energies (14 atoms, 147 k-points, bands at 4 k-points): 7 s on 4 vCPUs (AMD EPYC).", "Our DFT code, r²SCAN DFPT Γ-point phonons, permittivity and Born charges with their ground state (14 atoms, 32 k-points, further k-points of its own for the field's response): 20 s on 16 vCPUs (AMD EPYC).", "pydefect, finite-size charge corrections, 7 runs: 3 s each on 4 vCPUs (AMD EPYC), summing to 21 s.", "Its runs, timed or not, include those on the perfect crystal, and the semilocal search for the defect's structures."]}}